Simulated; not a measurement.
{"formula": "Rb3Tm3NpS8", "space_group": "R-3m", "property": "relaxed structure and formation energy", "method": {"name": "r²SCAN+rVV10", "program": "Our DFT code, and our DFT code for spin–orbit coupling", "known_error": "On compounds of Pa to Cm in our tests, with or without rVV10, it missed over 50 measured formation enthalpies by 0.07 to 0.08 eV per atom and 147 volumes by 2.2% on average."}, "notes": ["A learned potential took the relaxation's first steps, and DFT finished it. No distortion of lower symmetry was looked for, except any that an order of spins or orbitals brings, so the crystal may be unstable against one.", "The values with spin–orbit coupling rest on a further run, with no atom moved and the spins started along c. All the others leave it out. With Pa to Cm we haven't tested the coupling's effect on the formation energy against measurement, and it can differ much between functionals and between programs.", "The hull is built from a list of measured and predicted phases of these elements, in the same method. Most of those were relaxed by a learned potential and then loosely by DFT, which in a few left the potential's cell as it was.", "A label such as S1 counts that element's sites, in the structure's order.", "Our list of phases has no other structure of this formula, so none was compared.", "Tm is calculated as trivalent, with its 4f electrons held in the core, so their moment and levels are left out. Its PAW file is pslibrary's, regenerated with an added f projector that was set by agreement with VASP.", "A partly filled 5f shell has several states in r²SCAN, and a calculation can end in one that is up to 0.1 eV per atom above the lowest, with another gap and another ranking of the magnetic orders.", "The moments on neptunium are the spins alone, without the orbital moment, which opposes the spin and is usually as large or larger. The real moments on neptunium, and their order, may be quite different, or they may vanish.", "Neptunium has no stable isotope, so this crystal is radioactive.", "With spin–orbit coupling a gap in r²SCAN+rVV10 is usually too narrow, so it needn't be nearer the real one than the gap without.", "r²SCAN+rVV10 can choose the wrong magnetic order, or give one to a crystal that really has none."], "values": {"formation_energy_eV_per_atom": -2.111, "energy_above_hull_meV_per_atom": 1, "band_gap_eV": 1.35, "gap_is_direct": false, "least_direct_gap_eV": 1.56, "density_g_per_cm3": 4.99, "volume_Å3_per_atom": 27.87, "magnetic_order_without_4f_moments": "ferromagnetic", "kind_of_order_is_decided_in_this_method": true, "net_moment_without_4f_moments_μB_per_formula_unit": 3.0, "formation_energy_with_spin_orbit_eV_per_atom": -2.109, "band_gap_with_spin_orbit_eV": 1.22, "dimensions_of_bonding": 3, "is_polar": false, "nearest_neighbours_Å": {"Np–S": 2.71, "Tm–S": 2.71, "Rb–S": 3.31}, "neighbours": {"Rb": "6 S at 3.31 Å", "Tm": "6 S at 2.71 Å [TmS₆ octahedron, angles 86 to 94°]", "Np": "6 S at 2.71 Å [NpS₆ octahedron, angles 86 to 94°]", "S1": "3 Tm at 2.71 Å and 3 Rb at 3.31 Å", "S2": "1 Np at 2.71 Å, 2 Tm at 2.71 Å and 2 Rb at 3.31 Å"}, "shortest_distances_of_other_pairs_Å": {"Rb–Rb": 3.96, "Tm–Tm": 3.96, "Tm–Np": 3.96}, "lowest_mixture_of_other_formulas": [{"formula": "RbTmS2", "space_group": "R-3m", "share_of_atoms": 0.759, "formation_energy_eV_per_atom": -2.176, "structure_is_from": "the Materials Project"}, {"formula": "Np3S5", "space_group": "Pnma", "share_of_atoms": 0.123, "formation_energy_eV_per_atom": -2.07, "structure_is_from": "the Materials Project"}, {"formula": "RbNp2S6", "space_group": "Immm", "share_of_atoms": 0.092, "formation_energy_eV_per_atom": -1.56, "structure_is_from": "OQMD"}, {"formula": "Tm2S3", "space_group": "Ia-3", "share_of_atoms": 0.026, "formation_energy_eV_per_atom": -2.406, "structure_is_from": "the Materials Project"}], "energy_above_that_mixture_meV_per_atom": 1}, "structure": {"cell": {"a": 7.916, "c": 23.115}, "sites": [["Rb", "9d", 0.5, 0, 0.5], ["Tm", "9e", 0.5, 0, 0], ["Np", "3a", 0, 0, 0], ["S", "6c", 0, 0, 0.2704], ["S", "18h", 0.1666, 0.8334, 0.0628]], "relaxed_in": "r²SCAN+rVV10", "before_relaxation": {"source": "a calculated one from the Alexandria database", "space_group": "R-3m", "cell": {"a": 7.998, "c": 23.423}, "sites": [["Rb", "9d", 0.5, 0, 0.5], ["Tm", "9e", 0.5, 0, 0], ["Np", "3a", 0, 0, 0], ["S", "6c", 0, 0, 0.2708], ["S", "18h", 0.1657, 0.8343, 0.0618]]}}, "notes_on_the_results": {"notes": ["Through its 6 S, Tm shares edges with 4 Tm and 2 Np. Through its 6 S, Np shares edges with 6 Tm. That count leaves out Rb.", "The formation energy is relative to bcc Rb, hcp Tm (with weak ferromagnetic 5d moments in r²SCAN+rVV10; another order or stacking of that metal may lie slightly lower), α-Np and orthorhombic S₈.", "Formation energies here have false steps from one lanthanide to the next. The energy above the hull mostly cancels these steps. These calculations overstate the lanthanides' contraction. In our r²SCAN tests against measured cells, insulators' volumes were typically 2% too large with Pr or Nd and 1 to 2% too small with Dy to Tm, against 0.5% too large with Y, La or Lu. Tm's empty 4f level may really lie below the conduction band, and narrow the gap.", "The band gap is indirect, from Γ to the zone-boundary point k = (0, 0.5, 1). Both edges of the gap belong to the majority spin. The least direct gap within one spin lies at the zone-boundary point k = (0, 0.5, 1). r²SCAN puts the filled 5f levels of neptunium too high and the empty ones too low, so the real gap may be much wider than r²SCAN's. Here k is in the reciprocal axes of the conventional cell.", "The earlier builds can't add it with PAW files that hold 4f electrons in the core. The runs started from the ground state's moments, but not from its filling of the f orbitals, and may have ended in another. The two runs' gaps are 1.29 eV with the coupling and 1.42 eV without it, and the gap that is given adds that change to the ground state's own. The run with the coupling was started afresh, and also from the state without it. The starts ended within 0.1 meV per atom of each other, and the first is given."]}, "run_times": {"relaxation_and_ground_state": ["The learned potential PET-OMat, first guess at the structure, which DFT may not use (15 atoms): 8 s on 4 vCPUs (Intel Xeon).", "Our DFT code, r²SCAN+rVV10 single point (15 atoms, 25 k-points, spin-polarised): 58 s on 4 vCPUs (Intel Xeon).", "Our DFT code, r²SCAN+rVV10 single point, 11 runs (spin-polarised): from 21 s (15 atoms, 100 k-points, light settings) to 4.3 min (30 atoms, 50 k-points, light settings) on 16 vCPUs (Intel Xeon), summing to 16 min.", "Our DFT code, r²SCAN+rVV10 relaxation, 3 runs (spin-polarised): from 82 s (15 atoms, 100 k-points, 6 steps) to 3.8 min (15 atoms, 24 k-points, 8 steps) on 16 vCPUs (Intel Xeon), summing to 8.8 min.", "Our DFT code, r²SCAN+rVV10 single point with band energies, 2 runs (15 atoms, 100 k-points, spin-polarised): 5.9 min (bands at 78 k-points) and 6.3 min (bands at 47 k-points) on 16 vCPUs (Intel Xeon).", "Our DFT code, r²SCAN+rVV10 single point with band energies (15 atoms, 16 k-points, bands at 11 k-points, spin-polarised): 19 s on 16 vCPUs (Intel Xeon).", "Our DFT code, r²SCAN+rVV10+SOC single point with band energies, 2 runs (15 atoms, 16 k-points, bands at 11 k-points, with a search for the band edges over many further k-points): 2.3 min and 3.1 min (after an SCF without the coupling) on 16 vCPUs (Intel Xeon).", "Together these used 12 vCPU-hours."]}}